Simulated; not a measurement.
{"film": "amorphous In–Si oxide (In:Si = 5:1)", "defect": "one added H", "series": "Added H atoms in amorphous In–Si oxide (In:Si = 5:1), from site to site", "method": "Plane-wave PAW DFT in our DFT code, at the one k-point (¼, ¼, ¼) and at the film's own fixed lattice. r²SCAN found the structures, with the middle of a smooth cutoff at 330 eV in the searches and then at 540 eV. HSE06, DD-PBE0 and HISS are single points at those structures, at 510 eV. DD-PBE0 has 1/ε∞ = 0.274 of exact exchange, by the film's calculated ε∞, and HISS is a double range-separated hybrid. An even number of electrons was relaxed without spin, and then tested for a lower magnetic state in r²SCAN, but in the hybrids only at saddles with a narrow gap. \"HSE06, relaxed\" is no single point, but has each structure converged again in HSE06. At each charge DFT relaxed starting structures about the site, and for a full shell that stayed there a learned potential proposed more. The lowest form at the site was taken, which needn't be the lowest in the cell. Where hops were searched, it then settled, step by step, into any lower minimum that it reaches with its electrons kept, either over less than 0.2 eV or, if that minimum is no hop away, by a way no higher than its lowest hop. Values are for the settled form unless they say otherwise. H was searched throughout one sphere, of radius 3.5 Å about an O, so its forms lie at different places. At +1 it's a hydroxyl. At −1 it was searched as H⁻ on metal, and separately as a hydroxyl beside two electrons that metals trap within 4.2 Å of the H, and a level takes the lower of those in each method unless it says otherwise. That second search mostly began by drawing two metals together as the O between them made way, or by making room for a lone pair on any Sn, Sb or Ge. It had no learned potential, hops or settling, so how fast its form arises is unknown, and charge 0 wasn't started from it. A formation energy has the Fermi level at the conduction edge, counts O from ½O₂ and H from ½H₂ at rest, and has Kumagai and Oba's correction for a charge's images. A level (q/q′) is the Fermi level at which those charges tie. Levels are counted from the same method's conduction edge in the perfect cell, with its atoms at rest, so a negative one is in the gap and a positive one in the band. That edge is at Γ, from a 2×2×2 mesh. Electrons that spread over more than a quarter of the atoms are the band's, and give no value. Atoms' shares and charges, lengths and harmonic wavenumbers are r²SCAN's. A free energy adds the ideal gas and three modes for each atom that comes or goes, and no other change in the film's vibrations or edges. To see whether the glass itself had relaxed, each full shell's form was undone, with any missing O put back in the best of up to 25 holes. A form one hop away wasn't, and may include such a gain. It's the end of one of the lowest few hops, and others may end lower. A metal counts as bonded to O and to H within 2.65 and 2.45 Å for In and 2.15 and 1.95 Å for Si. A bond to O is broken or made if it passes that by 0.15 Å on both sides. Coordinates are in Å from the O, the vacant site, the H or the middle of two H.", "film's_making": "The film is modelled by 6 cubic and periodic cells of 155 atoms, with no surface and no hydrogen of their own. They're fully oxidised (In at +3, Si at +4), so no cation dopes them, and they have no carriers. A learned potential cooled each from a melt, at 30 K/ps from 1,900 to 700 K, at no pressure. Its cations began mixed at random, and cells so small can't show whether they would separate. r²SCAN relaxed the cells to zero pressure, though a cube keeps a shear stress, mostly of 1 to 2 GPa, and aged them: it put a vacancy (neutral, and +2) or a proton at each O, or a hydride beside each metal atom, relaxed, undid that and relaxed again, and kept forms that were over 0.04 eV lower with no O–O or metal–metal bond. A wider search can still find lower ones. A sputtered or ALD film isn't made so, and its structure may differ.", "known_errors": "A random sample of defects was repeated, across some tens of amorphous oxides of In or Sn with various other cations. At the same structures, 34 r²SCAN levels differed in VASP by 0.03 eV, and 70 formation energies by 0.05 (root mean squares; 2 and 4% of the gap). From each method's conduction edge, 136 levels lay on average 0.53 eV higher in r²SCAN than in the RPA with G₀W₀'s edge, and 0.38 higher in HSE06 (20 and 14% of G₀W₀'s gap). DD-PBE0's and HISS's differed from the RPA's by 2 and 4% of it (root mean squares), though their gaps are 19 and 23% wider. None of those was a one-electron level, or that of a hydroxyl's own search. At 16 sites in ten oxides with other cations than In, Ga and Zn, about 50% more starts were added to r²SCAN's search for a hydroxyl at −1. Fourteen kept their energy within 0.05 eV. One came out 0.09 eV higher, and one 0.74 lower, which lowers its level by about a third of r²SCAN's gap. The following tests are of the same methods in amorphous In–Ga–Zn oxides. At 34 sites r²SCAN's search was repeated with twice the effort and another seed. Of their 60 forms, 49 kept their energy within 0.05 eV. Seven came out lower, by up to 0.4 eV (about 30% of r²SCAN's gap), and four higher, by up to 0.75. Forms in five compositions were relaxed again in cells eight times as large, in r²SCAN at the lower cutoff and with no new search. Some bare vacancies then gave their electrons to the band, and fell by 0.4 to 1.5 eV (30% of r²SCAN's gap or more), so the small cell can hold forms that a film wouldn't. They were all three neutral ones whose filled level lay within 0.3 eV of the conduction edge, three of 13 from there to 0.7, and seven of nine at +1 within 0.6, but none of 13 deeper forms. With electrons kept at the defect, 39 levels moved by 0.05 eV (root mean square; 4% of that gap), and 81 formation energies by 0.06, but 20 others, in which more than five atoms move over 0.5 Å, by 0.18 (15%). Those tests were made before the hydroxyl was searched at −1. With about twice the starts its energy stayed within 0.05 eV at 17 of 24 sites, fell at six, by up to 0.3 eV (about 25% of r²SCAN's gap), and rose at one, by 0.4. A site then also starts from the whole cell's other minima, which lowered about one in eight, by a median of 0.3 eV and up to 1.2. Others may be missed by as much. In cells eight times as large, 20 forms with two electrons trapped beside one H were relaxed again too. Five of the nine whose filled level lay over r²SCAN's conduction edge or within 0.3 eV of it gave them to the band, but none of 11 deeper ones. With their electrons kept, their levels moved by 0.05 eV (root mean square; 3% of r²SCAN's gap). With the hydroxyl, 13 r²SCAN levels differed in VASP by 0.02 eV (2% of the gap), and 11 lay on average 0.57 eV over the RPA's, HSE06's 0.36 over, DD-PBE0's 0.04 under and HISS's 0.06 over (19, 12, 1 and 2% of G₀W₀'s gap). The correction for images puts its whole charge at the H, which by a model of two point charges lowers its level by about 0.02 eV.", "lab_check": "Nothing that this method gives for defects in this film has been checked against measurements. Against six measured amorphous oxides with Sn or Mg, HSE06's gaps were on average 31% too narrow, and HISS's and DD-PBE0's 12 and 15% off (root mean squares). What follows is of the same method in oxides of In, Ga and Zn alone. We found no measured thermodynamic level or formation energy of this defect in an amorphous film, so those and their trends with composition are unchecked. r²SCAN and HSE06 make H a shallow donor in crystalline ZnO, In₂O₃ and β-Ga₂O₃, as H or muonium is observed to be, while DD-PBE0 and HISS put its (+1/−1) level 0.3 eV under β-Ga₂O₃'s conduction edge. In dense amorphous InGaZnO₄ each method makes the lowest H⁺ stabler than the lowest H⁻ up to the conduction edge, in all eight cells, and in HSE06 no neutral atom was stable at any of 58 sites, as measured carriers and muons imply. A hydroxyl beside two trapped electrons, which was searched after that check, is stabler than the cell's lowest H⁺ at the edge in one of them in DD-PBE0 and HISS, and in none in r²SCAN or HSE06. With no bar set, H⁻'s filled level there (at the 50 or so sites where it stood out from the valence band) was on average 27% shallower in HSE06 than a measured state that grows with H but may be OH's, and 3 to 6% deeper in HISS and DD-PBE0. Five of hydrogen's harmonic wavenumbers in crystalline ZnO and In₂O₃ were 5.3% from measured ones in r²SCAN (root mean square, with the stretches' anharmonicity taken out), which just misses our bar of 5%. HSE06's gap of amorphous InGaZnO₄ is 21% under measured ones, and DD-PBE0's and HISS's are 8 to 9% over.", "cell": {"atoms": "In50 Si10 O95", "side_Å": 12.71, "film's_density_g/cm³": 6.14}, "site": "cell 2, site 80, an O that was chosen at random, apart from its cell's others", "cell's_gap_eV": {"r²SCAN": 1.44, "HSE06": 2.38, "DD-PBE0": 3.3, "HISS": 3.27, "HSE06, relaxed": 2.4}, "calculated_static_permittivity_in_the_correction": 13.7, "charges": [{"charge": "+1", "starting_structures": "58, of which 12 went to another place or bonding", "hydrogen_is": "a hydroxyl", "hydrogen": [{"nearest_O_Å": 0.981, "next_O_Å": 1.76, "between_those_O_Å": 2.7, "nearest_O's_metals": "In at 2.18 Å (6 O), In at 2.26 Å (6 O), In at 2.29 Å (6 O)", "Bader_charge_e": 0.62}], "from_the_chosen_site_Å": 1.98, "film's_change": {"furthest_move": "In by 0.97 Å", "move_over_0.5_Å": "1 In", "bonds_broken": "3 In–O", "bonds_made": "1 In–O"}, "atoms_within_3.5_Å_xyz": "H 0.00 0.00 0.00; O -0.23 0.81 -0.51; O 0.92 -1.39 0.56; O 1.59 1.38 1.56; In 0.67 -0.15 2.55; In 0.87 0.51 -2.47; In -2.33 0.92 -1.10; O -1.32 0.23 2.38; O 2.62 -0.08 -1.02; Si 2.40 -1.47 -0.16; In 0.99 2.70 -0.10; O -1.29 0.18 -2.88; O -3.13 -0.76 0.18; O -0.96 -3.05 -1.14; In 0.09 -3.40 0.62", "H's_wavenumbers_cm⁻¹": [3396, 986, 884], "formation_energy_eV": {"r²SCAN": -1.27, "HSE06": -1.16, "DD-PBE0": -0.78, "HISS": -0.9, "HSE06, relaxed": -1.14}, "of_which_the_images'_correction_in_r²SCAN_eV": 0.11, "to_add_for_a_free_energy_eV": {"for its H, against 0.05 bar of H₂": {"100 °C": 0.44, "250 °C": 0.57}}}, {"charge": "0", "searched_without": "any start from the hydroxyl beside trapped electrons, which with one electron may be a form too, and the lowest", "starting_structures": "2, of which 2 gave electrons to the conduction band", "no_form": "r²SCAN found none here, and the hybrids weren't tried."}, {"charge": "−1", "searched_as": "H⁻ on metal", "starting_structures": "45, of which 11 went to another place or bonding and 9 gave electrons to the conduction band", "hydrogen_is": "H on metal", "hydrogen": [{"nearest_O_Å": 2.353, "its_metals": "In at 1.79 Å (5 O)", "Bader_charge_e": -0.41}], "from_the_chosen_site_Å": 4.59, "film's_change": {"furthest_move": "O by 1.03 Å", "move_over_0.5_Å": "2 O", "bonds_broken": "1 In–O", "bonds_made": "2 In–O"}, "atoms_within_3.5_Å_xyz": "H 0.00 0.00 0.00; In 0.29 1.75 0.24; O -1.87 0.40 -1.37; In -1.52 -1.61 -1.08; O -0.02 -0.05 2.52; In 1.85 -1.11 -1.35; O 2.19 1.01 -0.81; O 1.50 -2.05 0.52; O -1.78 -1.68 1.12; O 0.03 -1.27 -2.56; In -2.11 0.35 2.04; O -1.32 2.18 1.60; In 0.03 -2.15 2.21; O -0.94 3.02 -0.97; O 1.61 1.84 2.30", "H's_wavenumbers_cm⁻¹": [1460, 836, 728], "highest_filled_Kohn–Sham_level_with_over_8%_on_H,_where_near_or_over_the_valence_edge_eV": {"r²SCAN": -0.98, "HSE06": -1.76, "DD-PBE0": -2.64, "HISS": -2.5, "HSE06, relaxed": -1.8}, "formation_energy_eV": {"r²SCAN": 1.6, "HSE06": 1.52, "DD-PBE0": 1.13, "HISS": 1.25, "HSE06, relaxed": 1.49}, "of_which_the_images'_correction_in_r²SCAN_eV": 0.08, "to_add_for_a_free_energy_eV": {"for its H, against 0.05 bar of H₂": {"100 °C": 0.3}}}, {"charge": "−1", "searched_as": "a hydroxyl beside two trapped electrons", "starting_structures": "83, of which 43 gave electrons to the conduction band, 11 went to another place or bonding and 2 trapped their charge elsewhere in the film", "hydrogen_is": "a hydroxyl", "hydrogen": [{"nearest_O_Å": 0.97, "next_O_Å": 2.09, "between_those_O_Å": 2.83, "nearest_O's_metals": "In at 2.17 Å (5 O), In at 2.25 Å (6 O), In at 2.46 Å (6 O)", "Bader_charge_e": 0.57}], "trapped_electrons": {"of_the_highest_filled_level": "In with 5 O has 25% (and gains 0.74 e), In with 5 O has 9% (and gains 0.19 e)", "closest_of_those_metals": "In–In at 2.95 Å, against 3.39 in the perfect film"}, "from_the_chosen_site_Å": 2.92, "film's_change": {"furthest_move": "O by 1.03 Å", "move_over_0.5_Å": "2 O", "bonds_broken": "1 In–O", "bonds_made": "1 In–O"}, "atoms_within_3.5_Å_xyz": "H 0.00 0.00 0.00; O -0.92 0.24 0.18; O 1.79 1.06 0.16; O -0.24 -2.32 -0.71; Si 1.54 1.38 -1.45; In -0.98 0.30 2.35; In -2.14 -1.60 -0.23; O 0.19 2.28 -1.49; O 1.37 0.10 -2.39; O -1.87 -0.34 -2.16; In -0.06 -1.34 -2.56; O 0.15 2.13 1.96; In -1.83 1.69 -1.59; Si 1.67 2.20 1.38; O 0.76 -0.87 2.92; O -1.76 -1.72 1.98", "H's_wavenumbers_cm⁻¹": [3657, 892, 619], "trapped_electrons'_Kohn–Sham_level_eV": {"r²SCAN": 0.07, "HSE06": -0.33, "DD-PBE0": -1.11, "HISS": -0.67, "HSE06, relaxed": -0.56}, "formation_energy_eV": {"r²SCAN": 1.27, "HSE06": 1.04, "DD-PBE0": 0.67, "HISS": 0.81, "HSE06, relaxed": 0.96}, "of_which_the_images'_correction_in_r²SCAN_eV": 0.08, "to_add_for_a_free_energy_eV": {"for its H, against 0.05 bar of H₂": {"100 °C": 0.44}}, "relaxed_at_+1,_in_r²SCAN_at_the_lower_cutoff": {"over_the_form_given_at_+1_eV": 0.89, "film's_furthest_atom_from_its_first_place_Å": 0.5}}], "level_(+1/−1)_from_the_conduction_edge_eV": {"r²SCAN": 1.27, "HSE06": 1.1, "DD-PBE0": 0.73, "HISS": 0.85, "HSE06, relaxed": 1.05}, "that_level_with_each_form_at_−1_eV": {"searched as H⁻ on metal": {"r²SCAN": 1.43, "HSE06": 1.34, "DD-PBE0": 0.96, "HISS": 1.08, "HSE06, relaxed": 1.31}, "searched as a hydroxyl beside two trapped electrons": {"r²SCAN": 1.27, "HSE06": 1.1, "DD-PBE0": 0.73, "HISS": 0.85, "HSE06, relaxed": 1.05}}, "stable_charge_at_the_conduction_edge,_before_any_hop": {"r²SCAN": "+1", "HSE06": "+1", "DD-PBE0": "+1", "HISS": "+1", "HSE06, relaxed": "+1"}, "those_methods_agree_on_it": true, "notes": ["At charge +1, the film doesn't go back once the defect is undone, but in r²SCAN stays 0.07 eV over where it began.", "In the first form at −1, it settled outside the places or the bonding that were searched, and the values are for where it went.", "In the first form at −1, the film doesn't go back once the defect is undone, but in r²SCAN stays 0.05 eV over where it began.", "In the second form at −1, in r²SCAN, the highest filled level lies over the conduction edge or within 0.3 eV of it, so in a larger cell the band may take its electrons."], "note_on_the_runs": "A run of rough relaxations has up to four, with the time of all and the steps of the longest.", "run_times": ["rough r²SCAN relaxations of a search, in our DFT code, 58 runs (155 to 156 atoms): 75 to 2,984 s each on 4 vCPUs (AMD EPYC, Intel Xeon).", "relaxations with a learned potential, and not DFT, 2 runs (156 atoms): 7 to 8 s each on one shared H100.", "r²SCAN relaxation and single point, in our DFT code, 6 runs (155 to 156 atoms): 164 to 425 s each on 8 vCPUs (AMD EPYC, Intel Xeon).", "single points in HSE06, DD-PBE0, HISS, with the search for lower states, in our DFT code, 4 runs (155 to 156 atoms): 39 to 68 s each on one H100.", "HSE06 relaxation and single point, in our DFT code, 4 runs (155 to 156 atoms): 22 to 38 s each on one H100.", "r²SCAN force constants by finite differences, in our DFT code, 3 runs (156 atoms): 262 to 625 s each on 8 vCPUs (AMD EPYC, Intel Xeon).", "the molecule H₂ in each method, in our DFT code (2 atoms): 158 s on 8 vCPUs (AMD EPYC).", "single points in r²SCAN, HSE06, DD-PBE0, HISS, with the search for lower states, in our DFT code (155 atoms): 157 s on one H100.", "single points in HSE06, with the search for lower states, in our DFT code (155 atoms): 50 s on one H100."]}